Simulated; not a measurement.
{"formula": "C12H14IN6O2S", "space_group": "P-1", "property": "magnetic ground state among collinear orders", "method": {"name": "r²SCAN+rVV10", "program": "dft", "known_error": "On insulators without a U in our tests, it told rightly whether a magnet has a net moment or is an antiferromagnet in 124 of 135, missed measured ordered moments by 0.4 μB on average, and gave an order to 9 of 22 that really have none. Its competing phases and elements may have used any of our builds. Put on one zero, their energies agreed within 0.13 meV per atom in nine of ten, but about one magnetic run in fifty ended in another state."}, "notes": ["The moments are spins alone, and a site's is that within a sphere whose radius is about 0.4 of its atom's shortest bond.", "A label such as C1 counts that element's sites, in the structure's order.", "The values leave out spin–orbit coupling."], "caution": "Some of these results are doubtful; see the notes after them.", "values": {"magnetic_order": "antiferromagnetic", "kind_of_order_is_decided_in_this_method": true, "net_moment_μB_per_formula_unit": 0.0, "site_moments_μB": {"C1": [0.01, -0.01], "C2": [0.01, -0.01], "C3": [0.01, -0.01], "C4": [0.01, -0.01], "C5": [0.02, -0.02], "C6": [0.06, -0.06], "C7": [0.02, -0.02], "C8": [0.04, -0.04], "C9": [0.01, -0.01], "C10": [0.01, -0.01], "C12": [0.01, -0.01], "O1": [0.03, -0.03], "O2": [0.03, -0.03], "N2": [0.01, -0.01], "N3": [0.07, -0.07], "N4": [0.01, -0.01], "N6": [0.08, -0.08]}, "list_of_orders": [{"order": "the ground state's order (spins opposed in all of the C6–C6 pairs at 4.72 Å, all of the N6–N6 pairs at 5.19 Å and all of the N3–N3 pairs at 6.07 Å)", "energy_meV_per_magnetic_atom": -0.3}, {"order": "spins opposed in none of the C6–C6 pairs at 4.72 Å, all of the N6–N6 pairs at 5.19 Å and all of the N3–N3 pairs at 6.07 Å", "energy_meV_per_magnetic_atom": -0.2}, {"order": "spins opposed in none of the C6–C6 pairs at 4.72 Å, all of the N6–N6 pairs at 5.19 Å and none of the N3–N3 pairs at 6.07 Å", "energy_meV_per_magnetic_atom": -0.1}, {"order": "parallel spins", "energy_meV_per_magnetic_atom": 0}]}, "structure": {"cell": {"a": 7.291, "b": 9.863, "c": 12.362, "alpha": 105.78, "beta": 97.2, "gamma": 113.43}, "sites": [["C", "2i", 0.0228, 0.3371, 0.0271], ["C", "2i", 0.0427, 0.2857, 0.914], ["C", "2i", 0.0574, 0.874, 0.1497], ["C", "2i", 0.1774, 0.9786, 0.1001], ["C", "2i", 0.1881, 0.9142, 0.9847], ["C", "2i", 0.2899, 0.1456, 0.1608], ["C", "2i", 0.3083, 0.0182, 0.9281], ["C", "2i", 0.414, 0.2467, 0.1056], ["C", "2i", 0.4177, 0.1831, 0.9879], ["C", "2i", 0.4135, 0.0459, 0.764], ["C", "2i", 0.4793, 0.7897, 0.1847], ["C", "2i", 0.4779, 0.7207, 0.0715], ["H", "2i", 0.0784, 0.4187, 0.3267], ["H", "2i", 0.0455, 0.9189, 0.2374], ["H", "2i", 0.0515, 0.665, 0.5863], ["H", "2i", 0.1008, 0.4619, 0.0806], ["H", "2i", 0.1504, 0.7495, 0.732], ["H", "2i", 0.1346, 0.3689, 0.8769], ["H", "2i", 0.1436, 0.5745, 0.6558], ["H", "2i", 0.2103, 0.2212, 0.5305], ["H", "2i", 0.3124, 0.0946, 0.4981], ["H", "2i", 0.3137, 0.2049, 0.4158], ["H", "2i", 0.3989, 0.7199, 0.2335], ["H", "2i", 0.4, 0.5938, 0.0274], ["H", "2i", 0.4103, 0.9867, 0.6751], ["H", "2i", 0.4688, 0.2928, 0.5539], ["O", "2i", 0.3465, 0.5084, 0.3158], ["O", "2i", 0.3671, 0.5333, 0.6077], ["N", "2i", 0.0651, 0.6411, 0.662], ["N", "2i", 0.0882, 0.759, 0.9232], ["N", "2i", 0.2967, 0.2241, 0.2696], ["N", "2i", 0.3088, 0.9528, 0.8177], ["N", "2i", 0.3281, 0.2042, 0.5006], ["N", "2i", 0.483, 0.6007, 0.828], ["S", "2i", 0.4546, 0.4109, 0.2953], ["I", "2i", 0.1439, 0.793, 0.428]], "relaxed_in": "r²SCAN+rVV10", "starting_structure": "a measured one from the Crystallography Open Database"}, "ground_state": {"method": "r²SCAN+rVV10", "program": "dft", "energy_above_hull_meV_per_atom": 181}, "notes_on_the_results": {"notes": ["By their coarse meshes of k-points, the list's energies can be several meV off.", "Spins are parallel out to 2.54 Å, and opposed in all of the C6–C6 pairs at 4.67 Å and in all of the C6–C8 pairs at 5.02 Å. Each spin is spread over several atoms or lies between them. The spin density's absolute value adds up to 1.32 μB per formula unit, and the moments within atomic spheres, without their signs, to 0.48. The state that counts as parallel spins has a net moment of 1.00 μB per formula unit, though part of that state's own spin density is opposed, so that its absolute value adds up to 1.33.", "This is the lowest state found from 18 collinear starts. The list's distances and energies, per magnetic atom, are from rougher runs with fewer k-points, on the structure relaxed from parallel spins. With the two compared states relaxed and with the full k-points, this state lies 0.3 meV per magnetic atom below parallel spins. Most of the moment lies outside the spheres of the atoms that count as magnetic, so these energies aren't couplings between those atoms' spins. The list leaves out the starts that lost their opposed spins, or that were compared only on other k-points, and some higher states. The atoms that count as magnetic here are 1/6 of the C and 1/3 of the N.", "Where a spin is spread over several atoms, as here, the gap in r²SCAN+rVV10 was typically about half of HSE06's in our tests."]}}